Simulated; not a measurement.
{"formula": "Yb2GaAsO6", "space_group": "C2/m", "property": "a calculation that gave no result", "of": {"calculation": "the analysis of the Fermi level"}, "method": {"name": "the analysis of the Fermi level, for the crystal as relaxed in r²SCAN", "program": "dft"}, "notes": ["The remaining notes are on the crystal's structure and ground state.", "r²SCAN binds trivalent Yb too weakly, by about 0.6 eV for each Yb atom beyond its usual error, and divalent YbCl₂ by 0.4, in our tests against measurement. It also puts Yb's filled 4f levels too high, which narrows the gap of a compound of divalent Yb or closes it.", "r²SCAN can give a metal moments that are too large, or that the real one lacks, and can choose the wrong order."], "caution": "The crystal's structure or ground state is in some doubt; see the notes after the results.", "structure": {"cell": {"a": 9.35, "b": 5.38, "c": 5.421, "beta": 125.18}, "sites": [["Yb", "4i", 0.2496, 0, 0.7332], ["Ga", "2a", 0, 0, 0], ["As", "2d", 0, 0.5, 0.5], ["O", "4i", 0.2557, 0, 0.1634], ["O", "8j", 0.0522, 0.2523, 0.3074]], "relaxed_in": "r²SCAN", "starting_structure": "a calculated one from the Alexandria database"}, "ground_state": {"method": "r²SCAN", "program": "dft", "energy_above_hull_meV_per_atom": 248, "magnetic_order": "antiferromagnetic"}, "notes_on_the_results": {"notes": ["The DFT code has no result, since this run didn't finish.", "The remaining notes are on the crystal's structure and ground state.", "The crystal's relaxation began in space group I4/m with 10 atoms in the primitive cell, and didn't keep that symmetry.", "With an open 4f shell on Yb, the crystal may really have a gap: in our tests r²SCAN left none in NaYbS₂, to which HSE06 gave 2.2 eV.", "Spin–orbit coupling takes the ground state's largest spin moment from 0.35 to 0.22 μB."]}, "run_times": {"this_calculation": ["r²SCAN single point with density of states, with its SCF unconverged, 3 runs (20 atoms, 1,680-point k-mesh for the density of states, spin-polarised): from 11 min (256 k-points) to 2.8 h (864 k-points) on 16 vCPUs, summing to 3.5 h.", "r²SCAN single point with density of states (20 atoms, 256 k-points, 1,680-point k-mesh for the density of states, spin-polarised): 69 min on 32 vCPUs (Intel Xeon).", "r²SCAN single point with density of states, out of memory (20 atoms, 864 k-points, 1,680-point k-mesh for the density of states, spin-polarised): 10 s on 32 vCPUs (Intel Xeon).", "Together these used 93 vCPU-hours."]}}